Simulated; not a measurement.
{"formula": "La2YB10O19", "space_group": "C2", "property": "surface energy and work function", "of": {"face": "(0 0 1)", "terminations": ["O, with O at 1.04 Å and LaBO2 at 1.23 Å beneath it as cut", "O, with LaBO2 at 0.19 Å beneath it as cut"]}, "method": {"name": "r²SCAN on a slab", "program": "dft", "known_error": "In our r²SCAN tests on four faces of Fe and Ni, work functions were 0.25 to 1.0 eV too low, and Fe's mean surface energy matched measurement; other magnets' are untested."}, "notes": ["The slab was started in the crystal's magnetic order, and no other was tried at the face.", "The surface stress is rough: in our test on one face of a metal, it went from 0.8 to 1.9 N/m with the mesh and the thickness.", "The cut breaks 13.7 La–O (2.69 to 2.84 Å) and 2.7 B–O (1.46 Å) bonds per nm², for the two new faces together.", "The slab's two sides differ, so its energy and stress are their means, and any pair of numbers is in the order of the terminations.", "The slab is bare and stoichiometric. A learned potential (PET-OMat) chose its cut and starting positions, from which r²SCAN relaxed it, with its middle held. A reconstruction may have been missed, and no other thickness was tried.", "The remaining notes are on the crystal's structure and ground state.", "Without a U, r²SCAN can turn an insulating oxide or halide with moments into a metal.", "r²SCAN can give a metal moments that are too large, or that the real one lacks, and can choose the wrong order."], "caution": "The crystal's structure or ground state is in some doubt; see the notes after the results.", "values": {"mean_surface_energy_J_per_m2": 0.6, "work_function_eV": [4.62, 2.66], "mean_tensile_surface_stress_averaged_over_directions_N_per_m": 2.7, "outer_atoms_move_out_from_slab_middle_A": [{"O": -0.19}, {"O": 0.08}]}, "structure": {"cell": {"a": 11.077, "b": 6.58, "c": 9.152, "beta": 91.1}, "sites": [["La", "4c", 0.1613, 0, 0.6399], ["Y", "2a", 0, 0.178, 0], ["B", "4c", 0.0407, 0.679, 0.3337], ["B", "4c", 0.068, 0.3107, 0.3753], ["B", "4c", 0.1121, 0.4412, 0.7715], ["B", "4c", 0.1768, 0.9937, 0.2934], ["B", "4c", 0.2376, 0.9883, 0.0284], ["O", "2b", 0, 0.2393, 0.5], ["O", "4c", 0.013, 0.2916, 0.7556], ["O", "4c", 0.0737, 0.8781, 0.3601], ["O", "4c", 0.0698, 0.6467, 0.7281], ["O", "4c", 0.1104, 0.5244, 0.3865], ["O", "4c", 0.1537, 0.0229, 0.1377], ["O", "4c", 0.1453, 0.4393, 0.9295], ["O", "4c", 0.1787, 0.1905, 0.3683], ["O", "4c", 0.1955, 0.014, 0.8921], ["O", "4c", 0.2133, 0.3803, 0.6823]], "relaxed_in": "r²SCAN", "starting_structure": "a guess, made by putting other elements into another crystal's structure, and relaxing or resizing it with learned potentials", "slab": {"atoms": 64, "thickness_A": 18.3, "surface_cell": {"a": 6.44, "b": 6.44, "gamma": 61.4}}}, "ground_state": {"method": "r²SCAN", "program": "dft", "energy_above_hull_meV_per_atom": 66, "magnetic_order": "ferromagnetic", "kind_of_order_is_decided_in_this_method": false}, "notes_on_the_results": {"notes": ["The remaining notes are on the crystal's structure and ground state.", "The magnetic order is undecided, since the lowest states are too close to rank with confidence.", "The ground state's Fermi level lies about 0.3 eV above a gap of about 5.8 eV, with 1 electron between them for every 32 atoms. A functional without exact exchange, or a high symmetry, can spread out a carrier that the real crystal traps."]}, "run_times": {"this_property": ["The learned potential PET-OMat, first guess at the structure, which DFT may not use (32 atoms): 25 s on 4 vCPUs (AMD EPYC).", "The learned potential PET-OMat, screening and relaxations of candidate slabs, 5 runs: from 2.3 min (at most 96 atoms, 1 face) to 12 min (at most 96 atoms, 11 faces) on 16 vCPUs (AMD EPYC), summing to 27 min.", "r²SCAN relaxation in a fixed cell, 5 runs (64 atoms, spin-polarised, cell with vacuum): from 4.8 min (24 k-points, 12 steps) to 9.6 min (36 k-points, 11 steps) on 16 vCPUs (AMD EPYC), summing to 35 min.", "r²SCAN single point, 7 runs (spin-polarised): from 2.5 min (32 atoms, 648 k-points) to 8.6 min (64 atoms, 54 k-points, cell with vacuum) on 16 vCPUs (AMD EPYC), summing to 34 min.", "r²SCAN single point with band energies (64 atoms, 54 k-points, bands at 17 k-points, spin-polarised, cell with vacuum): 7.0 min on 16 vCPUs (AMD EPYC).", "Together these used 27 vCPU-hours.", "These runs were for 4 cuts of its faces together."]}}